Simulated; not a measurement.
{"formula": "YMgNiZn", "space_group": "F-43m", "property": "relaxed structure and formation energy", "method": {"name": "r²SCAN", "program": "dft", "known_error": "On magnetic metals in our tests, it missed measured formation enthalpies by 0.08 eV per atom and volumes by 2% on average. Its competing phases and elements may have used any of our builds. Put on one zero, their energies agreed within 0.13 meV per atom in nine of ten, but about one magnetic run in fifty ended in another state."}, "notes": ["A learned potential took the relaxation's first steps, and DFT finished it. No distortion of lower symmetry was looked for, except any that an order of spins or orbitals brings, so the crystal may be unstable against one.", "The hull is built from a list of measured and predicted phases of these elements, in the same method. Most of those were relaxed by a learned potential and then loosely by DFT, which in a few left the potential's cell as it was.", "In our tests the cohesive energies of 22 transition metals missed by 0.4 eV per atom on average, and a compound carries its elements' errors in proportion.", "The states at the Fermi level are averaged over about 0.1 eV.", "Our list of phases has no other structure of this formula, so none was compared."], "caution": "Some of these results are doubtful; see the notes after them.", "structure": {"cell": {"a": 6.619}, "sites": [["Y", "4a", 0, 0, 0], ["Mg", "4b", 0.5, 0.5, 0.5], ["Ni", "4c", 0.25, 0.25, 0.25], ["Zn", "4d", 0.75, 0.75, 0.75]], "relaxed_in": "r²SCAN", "before_relaxation": {"source": "a calculated one from the Alexandria database", "space_group": "F-43m", "cell": {"a": 6.67}, "sites": [["Y", "4a", 0, 0, 0], ["Mg", "4b", 0.5, 0.5, 0.5], ["Ni", "4c", 0.25, 0.25, 0.25], ["Zn", "4d", 0.75, 0.75, 0.75]]}}, "values": {"formation_energy_eV_per_atom": -0.237, "energy_above_hull_meV_per_atom": 99, "cohesive_energy_eV_per_atom": 3.23, "band_gap_eV": 0.0, "states_at_fermi_level_per_eV_per_atom": 0.53, "unenhanced_sommerfeld_coefficient_mJ_per_K2_per_mol_of_atoms": 1.25, "density_g_per_cm3": 5.43, "volume_Å3_per_atom": 18.13, "magnetic_order": "antiferromagnetic", "kind_of_order_is_decided_in_this_method": true, "net_moment_μB_per_formula_unit": 0.0, "dimensions_of_bonding": 3, "is_polar": false, "nearest_neighbours_Å": {"Mg–Ni": 2.87, "Y–Ni": 2.87, "Y–Zn": 2.87}, "neighbours": {"Y": "4 Ni at 2.87 Å, 4 Zn at 2.87 Å and 6 Mg at 3.31 Å", "Mg": "4 Ni at 2.87 Å, 4 Zn at 2.87 Å and 6 Y at 3.31 Å", "Ni": "4 Y at 2.87 Å, 4 Mg at 2.87 Å and 6 Zn at 3.31 Å", "Zn": "4 Y at 2.87 Å, 4 Mg at 2.87 Å and 6 Ni at 3.31 Å"}, "lowest_mixture_of_other_formulas": [{"formula": "YMgZn2", "space_group": "Fm-3m", "share_of_atoms": 0.5, "formation_energy_eV_per_atom": -0.361, "structure_is_from": "the Materials Project"}, {"formula": "YMgNi4", "space_group": "F-43m", "share_of_atoms": 0.25, "formation_energy_eV_per_atom": -0.337, "structure_is_from": "the Materials Project"}, {"formula": "YMgNi", "space_group": "Cmcm", "share_of_atoms": 0.25, "formation_energy_eV_per_atom": -0.289, "structure_is_by_analogy": true}], "energy_above_that_mixture_meV_per_atom": 99}, "notes_on_the_results": {"notes": ["The formation energy is relative to hcp Y (ferromagnetic in r²SCAN, unlike the real metal; the moments lower that metal by about 40 meV per Y atom), hcp Mg, ferromagnetic fcc Ni and hcp Zn.", "Only some starts reach its moments, and DFT often gives such a metal moments that the real one lacks, so this one's may not be real."]}, "run_times": {"relaxation_and_ground_state": ["The learned potential PET-OMat, first guess at the structure, which DFT may not use (4 atoms): 14 s on 4 vCPUs (AMD EPYC).", "r²SCAN single point, 9 runs: from 5 s (4 atoms, 432 k-points, light settings) to 36 s (8 atoms, 256 k-points, spin-polarised, light settings) on 4 vCPUs (Intel Xeon), summing to 2.1 min.", "r²SCAN single point (8 atoms, 1,372 k-points, spin-polarised): 38 s on 16 vCPUs (Intel Xeon).", "r²SCAN relaxation, 3 runs (4 atoms): from 7 s (8×8×8 k-mesh, 2 steps) to 24 s (14×14×14 k-mesh, 4 steps) on 4 vCPUs, summing to 43 s.", "r²SCAN single point with band energies (8 atoms, 1,372 k-points, bands at 154 k-points, spin-polarised): 19 s on 16 vCPUs (AMD EPYC).", "Together these used 27 vCPU-minutes."]}}